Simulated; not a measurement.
{"formula": "Ta2CrB2", "space_group": "P4/mbm", "property": "surface energy and work function", "of": {"face": "(1 1 0)", "terminations": ["half a plane of B, with Ta at 0.58 Å beneath it as cut", "half a plane of B, with Ta2B2 at 0.93 Å beneath it as cut"]}, "method": {"name": "r²SCAN on a slab", "program": "dft", "known_error": "In our r²SCAN tests, work functions were 0.2 eV too low on average and up to 0.7 (37 faces of 16 crystals), and five elements' mean surface energies within 21% of measurement; compounds' are untested."}, "notes": ["The slab has no spin, so any moment that Cr would take up at the face is left out.", "The surface stress is rough: in our test on one face of a metal, it went from 0.8 to 1.9 N/m with the mesh and the thickness.", "The cut leaves half of one plane on each side, and a face that ends in a whole plane can have very different values.", "The cut breaks 26.0 Ta–B (2.37 to 2.40 Å), 18.5 Ta–Ta (3.03 to 3.07 Å), 14.8 Ta–Cr (2.70 Å), 11.1 Cr–B (2.39 Å) and 1.9 B–B (1.86 Å) bonds per nm², for the two new faces together.", "The slab's two sides differ, so its energy and stress are their means, and any pair of numbers is in the order of the terminations.", "The slab is bare and stoichiometric. A learned potential (PET-OMat) chose its cut and starting positions, from which r²SCAN relaxed it, with its middle held. A reconstruction may have been missed, and no other thickness was tried.", "The values leave out spin–orbit coupling."], "values": {"mean_surface_energy_J_per_m2": 4.01, "work_function_eV": [4.8, 4.99], "mean_tensile_surface_stress_averaged_over_directions_N_per_m": 3.9, "outer_atoms_move_out_from_slab_middle_A": [{"B": -0.3}, {"B": -0.16}]}, "structure": {"cell": {"a": 5.916, "c": 3.223}, "sites": [["Ta", "4g", 0.1808, 0.6808, 0], ["Cr", "2b", 0, 0, 0.5], ["B", "4h", 0.3889, 0.8889, 0.5]], "relaxed_in": "r²SCAN", "starting_structure": "a calculated one from the Materials Project", "slab": {"atoms": 60, "thickness_A": 12.6, "surface_cell": {"a": 6.45, "b": 8.37, "gamma": 90.0}}}, "ground_state": {"method": "r²SCAN", "program": "dft", "energy_above_hull_meV_per_atom": 0, "magnetic_order": "none"}, "notes_on_the_results": {"notes": ["Another cut of this face gives 3.95 J/m², as the mean of its two sides."]}, "run_times": {"this_property": ["The learned potential PET-OMat, first guess at the structure, which DFT may not use (10 atoms): 11 s on 4 vCPUs (AMD EPYC).", "The learned potential PET-OMat, screening and relaxations of candidate slabs, 3 runs (at most 112 atoms): from 33 s (1 face) to 3.1 min (11 faces) on 16 vCPUs (AMD EPYC), summing to 4.5 min.", "r²SCAN relaxation in a fixed cell, 5 runs (cell with vacuum): from 31 s (30 atoms, 60 k-points, 5 steps) to 1.7 min (60 atoms, 48 k-points, 7 steps) on 16 vCPUs (AMD EPYC), summing to 5.5 min.", "r²SCAN single point, 10 runs: from 13 s (10 atoms, 1,870 k-points) to 66 s (60 atoms, 85 k-points, cell with vacuum) on 16 vCPUs (AMD EPYC), summing to 6.4 min.", "Together these used 4.4 vCPU-hours.", "These runs were for 5 cuts of its faces together."]}}